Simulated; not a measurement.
{"formula": "Ba2Cu2CoO2S2", "space_group": "I4/mmm", "property": "surface energy and band edges", "of": {"face": "(0 0 1)", "termination": "half a plane of Cu, with S at 1.33 Å beneath it as cut"}, "method": {"name": "r²SCAN on a slab, with HSE06 for the band edges that are marked so", "program": "dft", "known_error": "Magnets with a gap are untested, and on ten faces of other crystals ionisation energies were on average 0.8 eV too low in r²SCAN and 0.4 eV off in HSE06, and up to 1.7 and 1.1 too low."}, "notes": ["The slab was started in the crystal's magnetic order, and no other was tried at the face.", "The moments are sizes, for each element's outermost atoms, however deep those lie. Each is within a sphere whose radius is about 0.4 of its atom's shortest bond, so a change in that bond at the face changes the value by that alone.", "The cut leaves half of one plane on each side, and a face that ends in a whole plane can have very different values.", "The cut breaks 24.9 Cu–S (2.41 Å) bonds per nm², besides 12.5 Cu–Cu (2.81 Å) contacts, for the two new faces together.", "The slab's atoms weren't shaken in DFT, so any distortion that orders the orbitals at the face may have been missed. In our tests with a U on six faces whose ions have a choice of orbitals, shaking lowered two surface energies, by 12 and 23%.", "The slab is bare and stoichiometric. A learned potential (PET-OMat) chose its cut and starting positions, from which r²SCAN relaxed it, with its middle held. A reconstruction may have been missed.", "The remaining notes are on the crystal's structure and ground state.", "r²SCAN can choose the wrong magnetic order, or give one to a crystal that really has none.", "r²SCAN puts the magnetic metals Cr, Fe and Co too low in energy beside many of their compounds, so this crystal's energy above the hull may be too high."], "caution": "The crystal's structure or ground state is in some doubt; see the notes after the results.", "structure": {"cell": {"a": 4.006, "c": 19.366}, "sites": [["Ba", "4e", 0, 0, 0.4036], ["Cu", "4d", 0, 0.5, 0.25], ["Co", "2a", 0, 0, 0], ["O", "4c", 0, 0.5, 0], ["S", "4e", 0, 0, 0.1812]], "relaxed_in": "r²SCAN", "starting_structure": "a calculated one from the Materials Project", "slab": {"atoms": 54, "thickness_A": 29.0, "surface_cell": {"a": 5.72, "b": 5.61, "gamma": 90.0}}}, "values": {"surface_energy_J_per_m2": 0.83, "ionisation_energy_eV": 5.04, "electron_affinity_eV": 4.11, "ionisation_energy_hse06_eV": 5.55, "electron_affinity_hse06_eV": 3.19, "gap_at_face_eV": 0.93, "tensile_surface_stress_averaged_over_directions_N_per_m": -0.9, "outer_atoms_move_out_from_slab_middle_A": {"Cu": -0.53}, "moment_within_spheres_of_topmost_atoms_μB": {"Co": 2.37}, "their_moment_within_spheres_in_the_crystal_μB": {"Co": 2.38}}, "ground_state": {"method": "r²SCAN", "program": "dft", "energy_above_hull_meV_per_atom": 90, "magnetic_order": "antiferromagnetic"}, "notes_on_the_results": {"notes": ["The remaining notes are on the crystal's structure and ground state.", "In its magnetic order, a distortion strains the crystal by up to 0.9%, which is averaged out in the structure that is given.", "Without a U, the gap in r²SCAN of a compound with moments on an open d shell can be several times too narrow."]}, "run_times": {"this_property": ["The learned potential PET-OMat, first guess at the structure, which DFT may not use (18 atoms): 12 s on 4 vCPUs (AMD EPYC).", "The learned potential PET-OMat, screening and relaxations of candidate slabs, 4 runs: from 49 s (at most 96 atoms, 1 face) to 3.2 min (at most 96 atoms, 10 faces) on 16 vCPUs, summing to 8.2 min.", "r²SCAN relaxation in a fixed cell, 10 runs (spin-polarised, cell with vacuum): from 44 s (54 atoms, 16 k-points, 2 steps) to 17 min (90 atoms, 9 k-points, 6 steps) on 16 vCPUs, summing to 62 min.", "r²SCAN single point, 20 runs (spin-polarised): from 14 s (18 atoms, 100 k-points) to 14 min (90 atoms, 12 k-points, cell with vacuum) on 16 vCPUs, summing to 71 min.", "r²SCAN single point with band energies, 5 runs (spin-polarised, cell with vacuum): from 3.6 min (54 atoms, 25 k-points, bands at 28 k-points) to 22 min (90 atoms, 12 k-points, bands at 17 k-points) on 16 vCPUs, summing to 60 min.", "r²SCAN single point with band energies, 2 runs (18 atoms, bands at 1 k-point, spin-polarised): 12 s (24 k-points) and 19 s (75 k-points) on 4 vCPUs (AMD EPYC).", "HSE06 single point with band energies (18 atoms, 24 k-points, bands at 2 k-points, spin-polarised): 65 s on 16 vCPUs (AMD EPYC).", "HSE06 single point, 5 runs (spin-polarised, cell with vacuum): from 5.5 min (54 atoms, 4 k-points) to 8.6 min (72 atoms, 4 k-points) on 16 vCPUs, summing to 33 min.", "Together these used 63 vCPU-hours.", "These runs were for 5 cuts of its faces together."]}}